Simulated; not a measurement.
{"formula": "ScAl(BO3)2", "space_group": "R-3", "property": "band gap", "method": {"name": "HSE06, without phonons or spin–orbit coupling, but for the values that name the coupling", "program": "dft"}, "notes": ["HSE06's band edges were sought on its k-mesh, at points where the ground state's bands lie at or near their edges, and where its own levels pointed to a narrower gap. So a place that symmetry doesn't fix is usually taken from those bands, and is only rough.", "Coordinates of k are in the reciprocal axes of the conventional cell."], "structure": {"cell": {"a": 4.603, "c": 14.594}, "sites": [["Sc", "3a", 0, 0, 0], ["Al", "3b", 0, 0, 0.5], ["B", "6c", 0, 0, 0.2425], ["O", "18f", 0.0226, 0.3097, 0.2443]], "relaxed_in": "r²SCAN", "starting_structure": "a calculated one, made by putting other elements into a structure from the Materials Project or the Crystallography Open Database and relaxing it with the learned potential PET-OMat"}, "values": {"band_gap_eV": 6.44, "gap_type": "indirect", "valence_top_at": "Γ", "conduction_bottom_at": "zone-boundary point k = (0, 0.5, 1)", "least_direct_gap_eV": 6.75, "least_direct_gap_at": "near k = (0.51, −0.08, 0.78)", "band_gap_with_spin_orbit_eV": 6.44}, "ground_state": {"method": "r²SCAN", "program": "dft", "energy_above_hull_meV_per_atom": 2, "band_gap_eV": 4.97, "magnetic_order": "none"}, "notes_on_the_results": {"notes": ["Spin–orbit coupling doesn't change the gap in r²SCAN on this structure, and so is taken not to change HSE06's."], "on_the_method": {"known_error": "In our tests on 19 crystals other than halides to which it gave over 6 eV, HSE06 missed the measured gap, mostly an edge of absorption, by 0.65 eV on average, and was usually too narrow."}}, "run_times": {"this_property": ["HSE06 single point with band energies (10 atoms, 4×4×4 k-mesh, bands at 3 k-points): 10 s on 16 vCPUs (Intel Xeon).", "r²SCAN+SOC single point with band energies (10 atoms, 100 k-points, with a search for the band edges over many further k-points): 7 s on 16 vCPUs (AMD EPYC).", "Together these used 4.5 vCPU-minutes.", "Of these, the runs added for a study of the band edges with spin–orbit coupling (methods run: r²SCAN+SOC) used 1.9 vCPU-minutes.", "A calculation may also rest on runs that weren't added for it."]}}